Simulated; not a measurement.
{"formula": "Rb2Li2ThS4", "space_group": "C2/m", "property": "effective masses", "method": {"name": "r²SCAN+rVV10 without spin–orbit coupling or phonons, as the bare bands' conductivity masses, averaged over each edge's carriers at 300 K", "program": "The DFT code and BoltzTraP2 26.3.1", "known_error": "We have no test on the bands of thorium, whose masses depend strongly on the functional."}, "notes": ["A carrier's mass is the harmonic mean over directions.", "The distance to the next band is the least at one k-point, among the states within 0.1 eV of the edge.", "In reality an actinide's 5f bands are much changed by spin–orbit coupling and by correlation, which are left out, so the figures for any edge that is made of them are only a rough guide.", "Coordinates of k are in the reciprocal axes of the conventional cell.", "The remaining notes are on the crystal's structure and ground state.", "The gap in r²SCAN+rVV10 is typically 20 to 30% too narrow, by our tests."], "structure": {"cell": {"a": 15.078, "b": 4.173, "c": 7.663, "beta": 109.94}, "sites": [["Rb", "4i", 0.1393, 0, 0.5639], ["Li", "4i", 0.3166, 0, 0.0122], ["Th", "2a", 0, 0, 0], ["S", "4i", 0.1953, 0, 0.1599], ["S", "4i", 0.4808, 0, 0.23]], "relaxed_in": "r²SCAN+rVV10", "starting_structure": "a calculated one from the Alexandria database"}, "values": {"electron_mass_mₑ": 0.99, "electron_masses_by_direction_mₑ": {"along b": 0.67, "along c": 0.67, "normal to the bc plane": 21}, "electron_density_of_states_mass_mₑ": 1.7, "effective_density_of_conduction_states_at_300_K_per_cm3": 5.5e+19, "conduction_bottom_at": "zone-boundary point k = (1, 0, 0)", "distance_to_the_next_conduction_band_eV": 0.85, "hole_mass_mₑ": 2.7, "hole_masses_by_direction_mₑ": {"along a": 1.3, "along b": 3.3, "normal to the ab plane": 34}, "hole_density_of_states_mass_mₑ": 4.0, "effective_density_of_valence_states_at_300_K_per_cm3": 2e+20, "valence_top_at": "zone-boundary point k = (1, 0, −0.5)", "distance_to_the_next_valence_band_eV": 0.13}, "ground_state": {"method": "r²SCAN+rVV10", "program": "dft", "energy_above_hull_meV_per_atom": 0, "magnetic_order": "none"}, "run_times": {"this_property": ["r²SCAN+rVV10 single point with band energies, 5 runs (9 atoms, 48 k-points): from 10 s (bands at 72 k-points) to 24 s (bands at 320 k-points) on 16 vCPUs (Intel Xeon), summing to 76 s.", "BoltzTraP2, band interpolation and Boltzmann transport (9 atoms, 5 bands, 581 irreducible k-points): 8 s on 4 vCPUs (AMD EPYC).", "Together these used 21 vCPU-minutes."]}}